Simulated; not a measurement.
{"formula": "ZrAg", "space_group": "P4/nmm", "property": "relaxed structure and ground state", "method": {"name": "vdW-DF3-opt2", "program": "VASP 6.6.1", "in_general": "The crystal is relaxed with density functional theory in VASP, a plane-wave PAW code, using vdW-DF3-opt2, a nonlocal van der Waals functional, with spin. DFT starts from a learned potential's guess (PET-MAD or PET-OMat) where that lies near the starting structure, and from the starting structure too where the guess goes far. A few collinear magnetic orders are tried wherever a moment survives, and the relaxation keeps the starting symmetry unless such an order lowers it. All this is at 0 K, for perfectly ordered crystals, without zero-point energy, spin–orbit coupling or a Hubbard U. VASP gives the energies, forces and stresses, and our own optimiser moves the atoms and the cell, with the stress corrected for the finite cutoff."}, "values": {"volume_Å3_per_atom": 19.74, "density_g_per_cm3": 8.37, "formation_energy_eV_per_atom": -0.154, "band_gap_eV": 0.0, "magnetic_order": "none"}, "structure": {"origin_choice": 2, "cell": {"a": 3.469, "c": 6.563}, "sites": [["Zr", "2c", 0.25, 0.25, 0.1438], ["Ag", "2c", 0.25, 0.25, 0.6145]], "relaxed_in": "vdW-DF3-opt2", "starting_structure": "a measured one from the Crystallography Open Database", "before_relaxation": {"space_group": "P4/nmm", "origin_choice": 2, "cell": {"a": 3.468, "c": 6.603}, "sites": [["Zr", "2c", 0.25, 0.25, 0.145], ["Ag", "2c", 0.25, 0.25, 0.605]]}}, "measured": ["Measured at an unlisted temperature: a = 3.468 Å and c = 6.603 Å (Acta Chemica Scandinavica, 1952; COD 1509569). The relaxed volume is 0.6% smaller. In the measured cell, the relaxed fractional coordinates put every atom within 0.07 Å of its measured place."], "notes_on_the_results": {"notes": ["Relaxed ZrAg: space group P4/nmm, 4 atoms in the primitive cell, 19.74 Å³ per atom, 8.37 g/cm³", "Neighbours: Zr has 6 Ag (4 at 2.92, 1 at 3.09 and 1 at 3.47 Å) and 8 Zr (4 at 3.09 and 4 at 3.47 Å). Ag has 4 Ag at 2.88 Å and 6 Zr (4 at 2.92, 1 at 3.09 and 1 at 3.47 Å) [4 more Ag at 3.47 Å].", "Formation energy: −0.154 eV per atom, from hcp Zr (space group P6_3/mmc) and fcc Ag (space group Fm-3m).", "Magnetism: no moments. No lower state came from starting with parallel spins.", "Band gap (vdW-DF3-opt2): none, so it is a metal. The density of states at the Fermi level, averaged over about 0.1 eV, is 0.57 per eV per atom."]}, "run_times": {"this_calculation": ["VASP, vdW-DF3-opt2 single point, 3 runs (4 atoms, light settings): from 19 s (294 k-points) to 48 s (294 k-points, spin-polarised) on 16 vCPUs, summing to 91 s.", "The learned potential PET-OMat, finite-difference Hessian to precondition DFT's relaxation, 2 runs (4 atoms): 7 to 10 s each on 4 vCPUs (Intel Xeon).", "VASP, vdW-DF3-opt2 relaxation, 2 runs (4 atoms): 1.7 min (216 k-points, 4 steps) and 2.9 min (1,352 k-points, 3 steps) on 16 vCPUs (AMD EPYC).", "VASP, vdW-DF3-opt2 single point with band energies (4 atoms, 512 k-points, bands at 152 k-points): 53 s on 16 vCPUs (Intel Xeon).", "Together these used 1.9 vCPU-hours."]}}